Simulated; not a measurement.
{"reaction": "[Cd(NMe2)2]2 → 2 Cd(NMe2)2", "what": "Splitting the dimer of bis(dimethylamido)cadmium, in the gas", "ligands": {"NMe2": "dimethylamido"}, "about": "Each species is calculated as one uncharged molecule in vacuum, in its lowest form found, whatever its form in a real solid, liquid or vapour. Molecules are chosen to fill series, and some have never been made.", "series": ["Splitting the dimer of M(NMe2)2, in the gas", "Splitting the dimer of CdZ2, in the gas"], "method": {"program": "The DFT code, in Gaussian basis sets, with all electrons and scalar relativity (X2C).", "structures": "Shapes, conformers and spins were searched with the learned potential OrbMol-v2. The lowest few of each spin were then relaxed in PBE0-D3(BJ), which also gave the harmonic vibrations. That used x2c-TZVPPall on C and H, and the energies' basis on other atoms.", "energies": "Single points on those structures, each with a search for lower electronic states, in x2c-TZVPPall (quadruple zeta from K on) with added diffuse functions, and with no counterpoise correction. Open shells are unrestricted, and so is a singlet where that lowers it. Each species has the spin that is lowest in ωB97M-V, which is the main method. ωB97M(2) is a double hybrid.", "CCSD(T)": "On restricted Hartree–Fock orbitals, in x2c-TZVPPall, plus MP2's change on going to x2c-QZVPPall with added diffuse functions. Hf to Hg instead have cc-pwCVTZ-PP and cc-pwCVQZ-PP, with core potentials. The valence is correlated, with any shells just under it, and the rest is frozen. It isn't extrapolated to a complete basis.", "thermal_terms": "An ideal gas at 1 bar, of rigid rotors with PBE0-D3(BJ)'s unscaled harmonic vibrations. The entropy of modes under about 100 cm⁻¹ is damped by Grimme's formula. Only one conformer counts, so entropies and free energies of floppy molecules are rough. All the methods share these terms, and the spin–orbit shift.", "charges_and_bond_orders": "Intrinsic charges and spin populations come from the DFT code's own form of intrinsic atomic orbitals, and bond orders are Wiberg–Mayer indices in similar orbitals.", "spin_orbit_coupling": "Its shift is that of self-consistent two-component PBE0, in a triple-zeta basis with spin–orbit core potentials on heavy atoms. A light degenerate radical has its first-order lowering instead, and a free F, Cl or Br atom has its hydride's shift plus that lowering (an atom's from the DFT code's built-in PBE atom)."}, "check_against_measurements": "This reaction counts as unchecked, as the check had too few cases like it. On 20 measured enthalpies of splitting dimers (halides of Li, Na, K, Al, Ga, In, Sn and Fe, and Al2Me6), ωB97M-V is off by a mean of 5 kJ/mol (3.1%), and passes the marks that were set beforehand.", "check_of_the_search": "Of 139 random reactions that were searched again, with 2.5 times the effort and other random starts, 0 of 263 species and 2 of 32 saddles came out over 4 kJ/mol lower. The largest fall in a barrier was 41 kJ/mol (13%). The reaction enthalpies moved by a mean of 0.1 kJ/mol (0.04%). That leaves out 1 whose repeat hadn't ended.", "products_less_reactants": {"enthalpy_at_298_K_kJ_per_mol": {"ωB97M-V": 136.6, "PBE0-D3(BJ)": 126.8, "r²SCAN-D4": 128.4, "ωB97M(2)": 137.8, "CCSD(T)": 140.7}, "agreement": "The 5 values agree on its sign. They span 14 kJ/mol, or 10% of ωB97M-V's.", "its_parts_kJ_per_mol": {"ωB97M-V electronic energy": 141.6, "spin–orbit shift": -0.1, "PBE0-D3(BJ) zero-point energy": -3.8, "heating to 298 K": -1.1}, "PBE0-D3(BJ)_entropy_at_298_K_J_per_mol_K": 190, "ωB97M-V_Gibbs_energy_at_1_bar_kJ_per_mol": {"298 K": 80, "500 K": 39, "700 K": 0}, "D3(BJ)_dispersion's_part_of_PBE0's_value_kJ_per_mol": 31.1}, "ceilings_on_the_rate": {"method": "A rough ceiling, as no path was searched: the equilibrium constant, times the rate at which the two products would rejoin if every collision of hard spheres 5 Å across did so, and at most kT/h. A barrier to rejoining, a change of spin or the need to line up makes the real rate lower, perhaps by powers of ten. It's the forward rate alone, in the high-pressure limit, so a small molecule at a reactor's pressure can be far slower, and a surface far faster. The rates aren't checked against measurements, and an error of 10 kJ/mol changes one 8-fold at 300 °C. The methods share their entropies, whose error can be tenfold too, and isn't in the spread.", "200 °C": {"log10_of_the_rate_per_s": {"ωB97M-V": 4.3, "PBE0-D3(BJ)": 5.4, "r²SCAN-D4": 5.2, "ωB97M(2)": 4.2, "CCSD(T)": 3.9}, "spread_across_methods_in_powers_of_ten": 1.5, "in_ωB97M-V": {"set_by": "the products' parting", "ΔH_kJ_per_mol": 134, "log10_of_the_prefactor_of_exp(−ΔH/RT)_per_s": 19.1}}, "300 °C": {"log10_of_the_rate_per_s": {"ωB97M-V": 7.0, "PBE0-D3(BJ)": 7.9, "r²SCAN-D4": 7.7, "ωB97M(2)": 6.9, "CCSD(T)": 6.6}, "spread_across_methods_in_powers_of_ten": 1.3, "in_ωB97M-V": {"set_by": "the products' parting", "ΔH_kJ_per_mol": 132, "log10_of_the_prefactor_of_exp(−ΔH/RT)_per_s": 19.0}}, "400 °C": {"log10_of_the_rate_per_s": {"ωB97M-V": 8.8, "PBE0-D3(BJ)": 9.6, "r²SCAN-D4": 9.4, "ωB97M(2)": 8.7, "CCSD(T)": 8.5}, "spread_across_methods_in_powers_of_ten": 1.1, "in_ωB97M-V": {"set_by": "the products' parting", "ΔH_kJ_per_mol": 130, "log10_of_the_prefactor_of_exp(−ΔH/RT)_per_s": 18.9}}}, "species": [{"species": "[Cd(NMe2)2]2", "name": "bis(dimethylamido)cadmium dimer", "formula": "C8H24Cd2N4", "spin": "singlet", "starts_relaxed": {"by the learned potential": 56, "by DFT, until clearly higher": 1}, "in_PBE0-D3(BJ)": {"bonds_to_the_centre": [{"ligand": "NMe2", "count": 2, "binds": "bridging", "distances_Å": {"Cd–N": [2.175, 2.304]}, "sum_of_those_bonds'_orders": 0.53, "ligand's_intrinsic_charge_e": -0.67}, {"ligand": "NMe2", "count": 2, "distances_Å": {"Cd–N": 2.027}, "bond_order": 0.52, "relaxed_force_constant_N_per_m": 219, "ligand's_intrinsic_charge_e": -0.67}], "angles_degrees": {"N–Cd–N": [88, 121, 151]}, "distance_between_the_centres_Å": 3.235, "bond_order_between_the_centres": 0.0, "centre's_charge_e": {"intrinsic": 1.34, "Bader": 1.05}, "dipole_moment_D": 0.67, "highest_filled_level_eV": -5.2, "orbital_gap_eV": 4.31, "zero_point_energy_kJ_per_mol": 852.8, "entropy_at_298_K_J_per_mol_K": 672, "strongest_harmonic_infrared_bands_[cm⁻¹,km/mol]": [[1002, 249], [2920, 729], [2952, 394], [2966, 404], [3085, 223]], "atoms_Å": "Cd 0.000 0.000 0.000; C 0.988 -2.881 -0.888; N 0.152 -1.812 -1.414; C -1.147 -2.357 -1.776; H 1.970 -2.501 -0.594; H 0.536 -3.344 0.001; H 1.148 -3.685 -1.621; H -1.803 -1.575 -2.166; H -1.650 -2.807 -0.908; H -1.072 -3.142 -2.543; C -1.310 -1.413 2.330; N -0.622 -0.223 1.917; C -0.896 0.878 2.796; H -2.409 -1.303 2.342; H -1.016 -1.708 3.352; H -1.075 -2.255 1.674; H -1.965 1.153 2.833; H -0.600 0.642 3.831; H -0.341 1.771 2.499; Cd 1.095 -0.632 -2.978; C 0.042 2.229 -2.118; N 0.905 1.190 -1.579; C 2.189 1.774 -1.222; H -0.931 1.819 -2.404; H 0.481 2.691 -3.014; H -0.138 3.039 -1.397; H 2.866 1.015 -0.822; H 2.681 2.226 -2.095; H 2.092 2.566 -0.465; C 2.100 -1.536 -5.728; N 2.085 -0.494 -4.742; C 2.377 0.787 -5.321; H 1.349 -1.396 -6.526; H 3.080 -1.590 -6.232; H 1.917 -2.514 -5.276; H 1.650 1.095 -6.094; H 3.367 0.787 -5.806; H 2.393 1.571 -4.560"}}, {"species": "Cd(NMe2)2", "name": "bis(dimethylamido)cadmium", "formula": "C4H12CdN2", "spin": "singlet", "starts_relaxed": {"by the learned potential": 32, "by DFT, until clearly higher": 1}, "in_PBE0-D3(BJ)": {"bonds_to_the_centre": [{"ligand": "NMe2", "count": 2, "distances_Å": {"Cd–N": 1.996}, "bond_order": 0.52, "relaxed_force_constant_N_per_m": 247, "ligand's_intrinsic_charge_e": -0.63}], "angles_degrees": {"N–Cd–N": [173]}, "centre's_charge_e": {"intrinsic": 1.27, "Bader": 0.99}, "dipole_moment_D": 0.48, "highest_filled_level_eV": -5.56, "orbital_gap_eV": 4.83, "zero_point_energy_kJ_per_mol": 424.5, "entropy_at_298_K_J_per_mol_K": 431, "strongest_harmonic_infrared_bands_[cm⁻¹,km/mol]": [[1000, 213], [1236, 111], [2934, 615], [2974, 290], [3089, 116]], "atoms_Å": "Cd 0.000 0.000 0.000; C 2.036 2.181 0.330; N 1.539 1.151 -0.542; C 1.773 1.468 -1.925; H 3.117 2.325 0.179; H 1.562 3.165 0.167; H 1.892 1.917 1.381; H 1.431 0.665 -2.582; H 2.850 1.601 -2.112; H 1.281 2.399 -2.254; C -2.793 -0.892 0.660; N -1.439 -1.317 0.421; C -1.139 -2.545 1.108; H -3.503 -1.665 0.328; H -3.012 -0.700 1.725; H -3.028 0.019 0.106; H -1.822 -3.345 0.782; H -1.239 -2.473 2.204; H -0.123 -2.884 0.892"}}], "notes_on_the_results": {"remarks": ["The dimer is bridged by 2 NMe2."]}, "run_times": ["search over shapes, conformers and spins, with the learned potential OrbMol-v2, 2 runs (19 to 38 atoms): 106 to 515 s each on 4 vCPUs (AMD EPYC).", "PBE0-D3(BJ) relaxations and vibrations, in the DFT code (38 atoms): 923 s on 16 vCPUs (AMD EPYC).", "single points in four functionals, with PBE0's charges and bond orders, in the DFT code (38 atoms): 378 s on 16 vCPUs (AMD EPYC).", "PBE0-D3(BJ) relaxations and vibrations, in the DFT code (19 atoms): 170 s on 8 vCPUs (AMD EPYC).", "single points in four functionals, with PBE0's charges and bond orders, in the DFT code (19 atoms): 120 s on 8 vCPUs (AMD EPYC).", "PBE0 single points without and with spin–orbit coupling, in the DFT code (38 atoms): 45 s on 16 vCPUs (AMD EPYC).", "CCSD(T) in a triple-zeta basis, and MP2 in a quadruple-zeta one, in the DFT code (38 atoms): 169 s on one H200.", "PBE0 single points without and with spin–orbit coupling, in the DFT code (19 atoms): 19 s on 8 vCPUs (AMD EPYC).", "CCSD(T) in a triple-zeta basis, and MP2 in a quadruple-zeta one, in the DFT code (19 atoms): 625 s on 16 vCPUs (AMD EPYC)."]}